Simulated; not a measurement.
{"formula": "Sr2Cu2AsP", "space_group": "P-6m2", "property": "orbital make-up of the electronic states", "method": {"name": "r²SCAN, with Löwdin's projections of the states", "program": "our DFT code", "known_error": "In our tests on 61 crystals, our DFT code and VASP agreed within 0.05 eV on a centre and 1 point on a share nine times in ten, but another choice of orbitals often changes a share by 10 to 60% of itself, and typically moves a centre by 0.1 eV, or by 0.3 for an early metal's d and 0.7 for a metal's p."}, "notes": ["Our DFT code projects the states on free atoms' orbitals, made orthogonal by Löwdin's method, and our own script averages over energy, so counts and shares are approximate.", "A shell's centre is the mean energy of the middle 80% of its filled states, over all its element's atoms, and its marks are the means around their 10% and 90% points. Its count includes its share of the bonds, so a formally empty shell has one too.", "Energies are from the Fermi level, and states are counted down to −12 eV, or −17 for As 4s, As 4p and P 3p. A shell may have gaps between its marks, so its centre is a mean and needn't be a level. Weight in a distant band can pull a mark far out, and the centre too.", "Densities of states are of both spins, and are converged to about 5%, except beside narrow peaks and in dips. Those at the Fermi level are averaged over about 0.1 eV, so beside a steep edge they take in its tail.", "The rest of the states lies in shells that aren't named, such as most elements' outer s, or in no orbital, as between the atoms. Most metals' empty p shells aren't projected on, so their neighbours' counts and shares take in part of that weight.", "The empty d shell of Sr is projected on for the shares, and not for the counts.", "The d shell of Sr is wide enough to take in part of the neighbours' states, so its weight at the Fermi level can be too high."], "caution": "The crystal's structure or ground state is in some doubt; see the notes after the results.", "values": {"filled_shells": {"Cu 3d": {"electrons_per_atom": 9.8, "centre_eV": -3.51, "lower_mark_eV": -4.4, "upper_mark_eV": -2.3}, "As 4s": {"electrons_per_atom": 1.7, "centre_eV": -11.47, "lower_mark_eV": -11.9, "upper_mark_eV": -8.4}, "As 4p": {"electrons_per_atom": 4.7, "centre_eV": -3.28, "lower_mark_eV": -5.4, "upper_mark_eV": -1.5}, "P 3p": {"electrons_per_atom": 4.7, "centre_eV": -3.38, "lower_mark_eV": -5.4, "upper_mark_eV": -1.6}}, "states_at_the_fermi_level_per_eV_per_atom": 0.034, "mean_states_per_eV_per_atom_in_ranges_from_the_fermi_level": {"−1.5 to 0 eV": 0.14, "−0.3 to 0 eV": 0.026, "0 to 0.3 eV": 0.14, "0 to 1.5 eV": 0.39}, "shares_at_the_fermi_level_percent": {"Sr 4d": 68, "As 4p": 7, "P 3p": 4, "Cu 3d": 3, "the rest": 17}, "states_at_the_fermi_level_per_eV_per_atom_of_its_element": {"Sr 4d": 0.069, "Cu 3d": 0.003, "As 4s": 0.0, "As 4p": 0.015, "P 3p": 0.008}}, "structure": {"cell": {"a": 4.178, "c": 8.54}, "sites": [["Sr", "2g", 0, 0, 0.2462], ["Cu", "1c", "1/3", "2/3", 0], ["Cu", "1f", "2/3", "1/3", 0.5], ["As", "1d", "1/3", "2/3", 0.5], ["P", "1e", "2/3", "1/3", 0]], "relaxed_in": "r²SCAN", "starting_structure": "a calculated one from the Open Quantum Materials Database"}, "ground_state": {"method": "r²SCAN", "program": "our DFT code", "energy_above_hull_meV_per_atom": 7, "magnetic_order": "none"}, "repeats": [{"of": "the analysis of the shells", "report": ["Our own script projected VASP's r²SCAN states of our DFT code's structure on free atoms' orbitals, made orthogonal by Löwdin's method, so counts and shares are approximate.", "Filled states per atom, of the shells that this analysis covers, with their centre, and in brackets their mean energies around the 10% and the 90% mark: Cu 3d, 9.8 electrons at −3.52 eV (−4.39 to −2.35); As 4s, 1.7 electrons at −11.48 eV (−11.89 to −8.57); As 4p, 4.7 electrons at −3.29 eV (−5.37 to −1.47); P 3p, 4.7 electrons at −3.38 eV (−5.40 to −1.64).", "Energies are from the Fermi level, and states are counted down to −12 eV, or −17 for As 4s, As 4p and P 3p. A shell may have gaps between its marks, and a little weight in a distant band can pull either one far out."]}, {"of": "the analysis of the Fermi level", "report": ["Our own script projected VASP's r²SCAN states of our DFT code's structure on free atoms' orbitals, made orthogonal by Löwdin's method, so counts and shares are approximate.", "States at the Fermi level, per eV and per atom of each element: Sr 4d 0.065, Cu 3d 0.003, As 4s 0.000, As 4p 0.013 and P 3p 0.008. So the states there are 69% Sr 4d, 3% Cu 3d, 7% As 4p, 4% P 3p and 17% in other orbitals. The d shell of Sr is wide enough to take in part of its neighbours' states, so its share can be too high.", "All the states, of both spins, per eV and atom: 0.032 at the Fermi level. Below it they average 0.024 over 0.3 eV and 0.138 over 1.5 eV, and above it 0.138 and 0.386.", "Within 1.5 eV of the Fermi level, and averaged over about 0.1 eV, that density is highest (0.66) at +0.55 eV, and stays above half of that from +0.38 to +1.23 eV. It is lowest (0.019) at −0.10 eV."]}], "notes_on_the_results": {"notes": ["Within 1.5 eV of the Fermi level the density of states, per eV and atom and averaged over about 0.1 eV, is highest (0.66) at +0.55 eV. It stays above half of that from +0.38 to +1.23 eV. Within 1.5 eV of the Fermi level it is lowest (0.020) at −0.10 eV.", "The remaining notes are on the crystal's structure and ground state.", "The ground state's bands, in r²SCAN, touch or overlap only slightly, and that functional can close a real gap."]}, "run_times": {"this_property": ["Our DFT code, r²SCAN single point with density of states, 2 runs (6 atoms, 400 k-points, 2,592-point k-mesh for the density of states): 53 s each on 4 vCPUs (AMD EPYC).", "Of these, the runs added for the analysis of the shells (methods run: r²SCAN) used 3.5 vCPU-minutes.", "Of these, the runs added for the analysis of the Fermi level (methods run: r²SCAN) used 3.5 vCPU-minutes.", "A calculation may also rest on runs that weren't added for it."]}}